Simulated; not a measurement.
{"title": "Diffusion of Ir through Nb₂N, by Nb vacancies", "series": ["Guests in Nb₂N, on the Nb site", "Ir in conducting nitrides, on a metal's site"], "method": "Plane-wave PAW DFT in our DFT code, in a neutral periodic cell of the ideal crystal, of fixed size, at 0 K, with no zero-point energy or spin–orbit coupling. The learned potential PET-OMat-S 1.0 proposed starting structures, and gives none of the values. r²SCAN relaxed them with quicker settings: a 2×2×2 k-mesh, a smearing of 0.2 eV, coarser grids, larger cores for a host's late metals, and plane waves that fade out around 390 eV. r²SCAN's energies are single points at those structures, on a 6×6×6 mesh (interpolated from a coarser one) with that cutoff at 570 eV and a search for lower electronic and magnetic states, and are extrapolated from a smearing of 0.1 eV to none. PBEsol, RPBE and optB86b-vdW gave single points on the coarse mesh, with spin only where r²SCAN has moments and with those structures stretched to each one's own lattice, and take r²SCAN's correction for the mesh.", "search": "The potential found 26 forms and tried 113 paths between them. r²SCAN then made 17 relaxations, screened the saddles that could matter by single points, and made 17 climbing-image elastic bands, from bent starts. No saddle's vibrations were calculated. The search allows one vacancy, within 5.5 Å of the guest, and at most one host atom on a wrong site, so it leaves out clusters of vacancies. This is diffusion through the perfect lattice, while in a real film grain boundaries are often much faster.", "definitions": "The migration barrier is the highest saddle of the lowest path found on which the guest can travel without end, over the defect's lowest form. The pair has to travel as a whole, so the vacancy must also get round the guest, or leave it and come back. A binding energy is positive where the two attract. The activation energies are the highest saddle over the lone guest on its site, with and without the cost of making the vacancy, and hold at low temperature while few guests are paired. But where a vacancy costs less than the binding energy, most guests on these sites are paired in equilibrium, so the one with equilibrium vacancies counts from the pair, and equals the migration barrier. Clusters aren't allowed for. A guest that prefers another sort of site has to pay that difference too. A removed host atom goes to a reservoir at either of two limits. Each is where the host meets that pure element (body-centred cubic Nb; N₂ gas) or, if that comes first, where the other element's vacancies cost nothing. Each method has its own limits, which are named as in r²SCAN. These are outer bounds, which ignore antisites, the host's other compounds and any that the guest would form. A relaxation volume is by how much the defect would swell the crystal at a fixed shape (which the bulk modulus also assumes), and directions are on the conventional cell's three axes.", "known_errors": "Against measurements, the main method's activation energies with equilibrium vacancies, taken at a pure element's chemical potential or midway between the two and not at these records' narrower limits, were 51% off on average (2.25 eV, and at worst 101% too high, for Mo in MoSi₂) for 10 cases in TiC, ZrC, NbC, NiAl, MoSi₂, TiSi₂, CoSi₂ and TiN, and 9 were too high. That misses our mark for the values. The other functionals erred alike. The cell's size and the search's limits explain a part. The rest, which wasn't tested, is probably that real samples are off stoichiometry, and diffuse by clusters of defects or along boundaries. So diffusion in a real film may be many decades faster. The barrier wasn't checked apart from the other terms. In tests, a final mesh 1.6 times as dense moved 9 barriers by 0.01 eV on average (0.4% of their size, and 0.03 eV at most), and 21 vacancies' formation energies by 0.03 eV on average (1.4% of their size, and 0.13 eV at most). Cells of twice the size moved 14 barriers by 0.09 eV on average (3.0% of their size, and 0.39 eV at most), and 12 vacancies' formation energies by 0.07 eV on average (2.3% of their size, and 0.29 eV at most). VASP in our DFT code's place moved 7 barriers by 0.01 eV on average (0.3% of their size, and 0.02 eV at most), and 4 vacancies' formation energies by 0.01 eV on average (0.3% of their size, and 0.02 eV at most). The search can miss a lower path or form. Of 53 routes that a test searched again, twice as hard and with other potentials, 4 ended with a saddle or a resting form over 0.1 eV lower, and 2 with one that much higher, by up to 23% of the barrier. Binding energies are less sure in proportion. The denser mesh moved 7 of them by 0.03 eV on average (9% of their size, and 0.06 eV at most), and the larger cells moved 10 by 0.04 eV (10%, and 0.14 eV at most).", "host": {"name": "Nb₂N", "structure": "ε-Fe₂N type, a hexagonal metal with half its octahedral holes filled", "space_group": "P-31m (162)", "r²SCAN lattice constants, Å": [5.304, 5.304, 4.977], "r²SCAN bulk modulus, GPa": 270, "supercell": "108 sites, at least 11.72 Å from their images", "formation energy, eV per atom": {"r²SCAN": -1.05, "PBEsol": -1.07, "RPBE": -0.81, "optB86b-vdW": -1.05}, "r²SCAN mean Bader charges, e": {"Nb": 0.89, "N": -1.78}, "r²SCAN chemical potentials, in eV from the pure elements'": {"Nb-rich": {"Nb": 0.0, "N": -3.15}, "N-rich": {"Nb": -1.58, "N": 0.0}}}, "values": {"migration barrier, eV": {"r²SCAN": 2.93, "PBEsol": 3.01, "RPBE": 2.77, "optB86b-vdW": 2.9}, "vacancy's formation energy, eV": {"against pure Nb": {"r²SCAN": 2.93, "PBEsol": 3.18, "RPBE": 2.66, "optB86b-vdW": 3.1}, "Nb-rich": {"r²SCAN": 2.93, "PBEsol": 3.18, "RPBE": 2.66, "optB86b-vdW": 3.1}, "N-rich": {"r²SCAN": 1.35, "PBEsol": 1.58, "RPBE": 1.44, "optB86b-vdW": 1.52}}, "activation energy with equilibrium vacancies, eV": {"Nb-rich": {"r²SCAN": 5.32, "PBEsol": 5.62, "RPBE": 4.92, "optB86b-vdW": 5.46}, "N-rich": {"r²SCAN": 3.74, "PBEsol": 4.01, "RPBE": 3.71, "optB86b-vdW": 3.88}}, "binding energy of the lowest pair, eV": {"r²SCAN": 0.54, "PBEsol": 0.58, "RPBE": 0.5, "optB86b-vdW": 0.54}, "activation energy at a fixed concentration of vacancies, eV": {"r²SCAN": 2.39, "PBEsol": 2.43, "RPBE": 2.27, "optB86b-vdW": 2.36}, "r²SCAN binding energy of a pair 4.98 Å apart, partly with the quicker settings, eV": 0.04, "the path's highest hop that moves the guest": {"in which": "the guest moves 3.32 Å", "its top over the lowest pair, eV": {"r²SCAN": 2.23, "PBEsol": 2.38, "RPBE": 2.05, "optB86b-vdW": 2.16}}, "directions": "That barrier is for travel within the (0 0 1) plane or any equivalent. A vacancy that goes further than 5.5 Å from the guest wasn't tried, and might open more directions at that barrier.", "migration barrier in all three dimensions (an upper bound), eV": {"r²SCAN": 3.07, "PBEsol": 3.13, "RPBE": 2.89, "optB86b-vdW": 3.02}, "agreement": "r²SCAN, PBEsol, RPBE and optB86b-vdW put the migration barrier from 2.77 to 3.01 eV, a spread of 8% of r²SCAN's value."}, "rates": {"about": "Each is log₁₀ of a rate in s⁻¹, as ν exp(−E/kT) with that functional's energy. ν is 4.1 THz, the frequency in a sine-shaped well of the limiting hop's r²SCAN height, length and mass. That leaves out the entropy and the number of equivalent hops, which can add two or more decades, and an error of 0.1 eV is 0.75 decades at 400 °C.", "one pair's passages over the highest saddle": {"100 °C": {"r²SCAN": -27.0, "PBEsol": -28.1, "RPBE": -24.8, "optB86b-vdW": -26.6}, "400 °C": {"r²SCAN": -9.4, "PBEsol": -9.9, "RPBE": -8.1, "optB86b-vdW": -9.1}, "800 °C": {"r²SCAN": -1.2, "PBEsol": -1.5, "RPBE": -0.4, "optB86b-vdW": -1.0}}}, "the lowest form, in r²SCAN": {"form": "The guest is on a site of Nb, 0.16 Å from its centre. Empty site: Nb (3.2 Å from the guest).", "guest's nearest atoms' distances, Å": {"N": [2.07, 2.18, 2.18]}, "guest's Bader charge, e": -0.48, "guest's Bader volume, Å³": 20.8, "guest's moment, μB": 0.0, "relaxation volume, Å³": -6.4, "atoms around the guest (x y z from it, Å)": "N -0.79 1.37 1.33; N -0.82 -1.64 -1.17; N 1.83 -0.11 -1.17; Nb -2.53 1.40 0.07; Nb 0.06 2.89 0.07; Nb -1.69 -0.14 -2.45; Nb 0.97 1.39 -2.45; Nb -2.50 -1.65 0.09; Nb 2.68 1.34 0.09; Nb -1.66 -0.18 2.55; Nb 0.98 1.35 2.55; Nb 0.96 -1.65 -2.40; Nb 0.10 -3.15 0.10; Nb 2.68 -1.66 0.10"}, "the highest saddle, in r²SCAN": {"on a hop in which": "an atom of Nb moves 2.9 Å", "that atom's nearest atoms' distances, Å": {"N": [2.12, 2.55, 2.57], "Nb": [2.56, 2.59]}, "guest's nearest atoms' distances, Å": {"N": [2.07, 2.22, 2.24]}, "guest's Bader charge, e": -0.55, "guest's Bader volume, Å³": 20.1, "guest's moment, μB": 0.0, "relaxation volume, Å³": -4.8, "atoms around the guest (x y z from it, Å)": "N -0.88 1.46 1.19; N 1.78 -0.01 -1.33; N -0.94 -1.55 -1.32; Nb 0.86 1.45 2.37; Nb -1.78 -0.09 2.34; Nb 2.59 1.45 -0.02; Nb -0.04 3.00 -0.01; Nb 0.86 -1.59 2.43; Nb 2.61 -1.55 -0.08; Nb -2.64 -1.55 -0.05; Nb 0.85 1.48 -2.56; Nb -0.04 -3.08 -0.09; Nb 0.86 -1.57 -2.52; Nb -1.83 -0.06 -2.55"}, "path": {"about": "Energies here are r²SCAN's with the quicker settings, over form A, which is the lowest with the final ones. These hops can be repeated without end, and each round advances the guest by 4.59 Å along [1 2 0] on average.", "forms": {"A": {"energy, eV": 0.0, "form": "The guest is on a site of Nb, 0.16 Å from its centre. Empty site: Nb (3.2 Å from the guest)."}, "B": {"energy, eV": 0.25, "form": "The guest is on a site of Nb, 0.12 Å from its centre. Empty site: Nb (3.2 Å from the guest)."}, "C": {"energy, eV": 0.18, "form": "The guest is on a site of Nb, 0.41 Å from its centre. Empty site: Nb (2.7 Å from the guest)."}, "D": {"energy, eV": 0.32, "form": "The guest is on a site of Nb, 0.26 Å from its centre. Empty site: Nb (2.9 Å from the guest)."}, "E": {"energy, eV": 0.15, "form": "The guest is on a site of Nb, 0.11 Å from its centre. Empty site: Nb (4.2 Å from the guest)."}}, "hops": [{"from": "A", "to": "B", "in which": "an atom of Nb moves 2.93 Å", "top, eV": 2.87}, {"from": "B", "to": "C", "in which": "the guest moves 2.8 Å", "top, eV": 1.48}, {"from": "C", "to": "D", "in which": "an atom of Nb moves 2.97 Å", "top, eV": 2.7}, {"from": "D", "to": "E", "in which": "an atom of Nb moves 2.9 Å", "top, eV": 2.88}, {"from": "E", "to": "D", "in which": "an atom of Nb moves 2.9 Å", "top, eV": 2.88}, {"from": "D", "to": "C", "in which": "an atom of Nb moves 2.97 Å", "top, eV": 2.7}, {"from": "C", "to": "B", "in which": "the guest moves 2.8 Å", "top, eV": 1.48}, {"from": "B", "to": "A", "in which": "an atom of Nb moves 2.93 Å", "top, eV": 2.87}, {"from": "A", "to": "A", "in which": "the guest moves 3.32 Å", "top, eV": 2.17}]}, "run_times": ["r²SCAN relaxation of the perfect supercell, in our DFT code (108 atoms): 61 s on 16 vCPUs (AMD EPYC).", "r²SCAN single points at the full cutoff, on the fine mesh with a search for lower electronic states, and on the coarse mesh, in our DFT code, 11 runs (107 to 108 atoms): 33 to 55 s each on one H100.", "single points in PBEsol, RPBE, optB86b-vdW, in our DFT code, 4 runs (107 to 108 atoms): 11 to 56 s each on one H100.", "relaxations of a reference crystal or molecule in each functional, in our DFT code, 8 runs (1 to 9 atoms): 7 to 118 s each on 8 vCPUs (AMD EPYC).", "a search for forms and paths with the learned potential PET-OMat-S 1.0, which only proposes structures (107 atoms): 645 s on 8 vCPUs (Intel Xeon).", "a stretch of the search for the lowest path, which is many r²SCAN relaxations and elastic bands, in our DFT code (107 atoms): 488 s on one H100.", "a search for single sites' forms with the learned potential PET-OMat-S 1.0, which only proposes structures, 2 runs (107 to 108 atoms): 67 to 229 s each on 4 vCPUs (AMD EPYC, Intel Xeon).", "r²SCAN relaxations of one site, in our DFT code, 2 runs (107 to 108 atoms): 344 to 442 s each on 8 vCPUs (AMD EPYC, Intel Xeon 6975P-C)."]}